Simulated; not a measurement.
{"formula": "Na2AgPaS4", "space_group": "P2/m", "property": "band gap", "method": {"name": "HSE06, without phonons or spin–orbit coupling, but for the values that name the coupling", "program": "dft", "known_error": "In our three tests on gaps that end in an empty f level, HSE06 without spin–orbit coupling lay 0 to 1.1 eV above the measured optical gap."}, "notes": ["HSE06's band edges were sought on its k-mesh, at points where the ground state's bands lie at or near their edges, and where its own levels pointed to a narrower gap. So a place that symmetry doesn't fix is usually taken from those bands, and is only rough.", "The change that spin–orbit coupling makes to the gap is from HSE06 made self-consistent with it.", "Coordinates of k are in the reciprocal axes of the conventional cell.", "The remaining notes are on the crystal's structure and ground state.", "Few compounds of Pa have been made, so a missing competing phase is likelier than usual."], "values": {"band_gap_eV": 1.74, "gap_type": "indirect, but nearly direct", "valence_top_at": "zone-boundary point k = (0.5, 0.5, −0.5)", "conduction_bottom_at": "near k = (0.5, 0.38, −0.5)", "least_direct_gap_eV": 1.75, "least_direct_gap_at": "zone-boundary point k = (0.5, 0.5, −0.5)", "band_gap_with_spin_orbit_eV": 1.6, "gap_type_with_spin_orbit": "direct, or nearly so", "least_direct_gap_with_spin_orbit_eV": 1.6}, "structure": {"cell": {"a": 6.537, "b": 4.066, "c": 6.993, "beta": 108.13}, "sites": [["Na", "1a", 0, 0, 0], ["Na", "1e", 0.5, 0.5, 0], ["Ag", "1f", 0, 0.5, 0.5], ["Pa", "1g", 0.5, 0, 0.5], ["S", "2m", 0.2631, 0, 0.7317], ["S", "2n", 0.2683, 0.5, 0.2741]], "relaxed_in": "r²SCAN", "starting_structure": "a calculated one from the Alexandria database"}, "ground_state": {"method": "r²SCAN", "program": "dft", "energy_above_hull_meV_per_atom": 28, "band_gap_eV": 0.81, "band_gap_with_spin_orbit_eV": 0.62, "magnetic_order": "none"}, "notes_on_the_results": {"notes": ["At their nearest, the two edges' k-points lie 0.19 Å⁻¹ apart."]}, "run_times": {"this_property": ["HSE06 single point with band energies, 2 runs (8 atoms): 17 s (24 k-points, bands at 2 k-points) and 2.4 min (96 k-points, bands at 7 k-points) on 16 vCPUs.", "HSE06+SOC single point with band energies (8 atoms, 24 k-points, bands at 2 k-points): 4.0 min on 16 vCPUs (Intel Xeon).", "Together these used 1.8 vCPU-hours."]}}